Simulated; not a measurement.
{"property": "core-level binding energies and their shifts (XPS)", "molecule": "Al2Cl6", "molecule_name": "aluminium trichloride dimer", "structure_from": "One conformer of a single free molecule, which r²SCAN+rVV10 in our DFT code relaxed from the learned potential OrbMol's. Some such vapours are largely dimers, and some of these compounds may never have been made.", "definition": "A binding energy is the energy that takes one electron out of that atom's core shell, with the other electrons relaxed and the nuclei held, as in the main line of an X-ray photoelectron spectrum (XPS). It counts from the vacuum level. A shift is this line less the other, so that a positive one is a higher binding energy. Its initial-state part is the change in the depth of the shell's Kohn–Sham level without a hole, and its final-state part is the rest, which is negative where the hole is better screened. Satellites, multiplets and vibrations are left out.", "method": "Plane-wave PAW DFT in VASP 6.6.1, in r²SCAN, HSE06, RPBE and PBEsol, all on that one structure, with a cutoff of 450 eV, real-space projectors, Gaussian smearing of 0.05 eV and a cube 17 Å wide, with the Coulomb kernel cut off. The PAW files are Al_GW and Cl_GW. Each energy is the difference of two self-consistent total energies, with and without the hole (ΔSCF). The hole is spherical and has no spin, and the rest of the core is frozen. The runs have no spin. The electron leaves the molecule. With a hole the bands' fillings are held, with few or no empty bands, so VASP's warnings of too few bands and of their order are expected. The energy is minimised until a step gains under 3 meV, or for at most 40 steps (twice, if those still gain over 30), in PBEsol from the ground state's orbitals, and then in each other functional from the last one's. That aims at the state which grows out of the ground state, though where the hole pulls an empty level down, electrons can drift into it. Charges are Bader's, from critic2, and count the hole's own. They're only a rough guide to a shift, since a hole makes its atom's basin swell, and the border between two atoms of one element moves easily.", "scale": "The calculation gives only differences, so each functional is made to match one measured line of each element, which no shift depends on: Al 2p3/2 at 72.7 eV from the Fermi level in aluminium (as given by Preobrajenski et al., 2021), with HSE06 made to match r²SCAN on AlCl3 gas instead; Cl 2p3/2 at 207.39 eV in HCl gas (as given by Beach, 1985). ", "known_errors": "Our lab check was on free molecules. r²SCAN missed 90 measured shifts between two gases or two atoms of one by 0.14 eV on average, or 7% of their mean size (HSE06 by 0.16 eV, RPBE by 0.21 eV and PBEsol by 0.17 eV), and by 0.8 at most, and had the right sign in 86 of the 86 of 0.2 eV or more. That met our own marks. It didn't cover all of this molecule's elements. The scale of Al is set in a metallic crystal, and carries over to other materials less well. On such scales r²SCAN's binding energies of gases were off from measurements by -0.1 to +0.1 eV for Sn, -1.2 to -0.3 eV for Ti, -1.1 to -0.3 eV for Cr, +0.3 to +0.4 eV for Fe and +0.2 to +0.9 eV for Co (at most 0.3%), and no other element was tested. A distance between such a line and another element's has that error too, and shifts between like compounds should be surer. On the molecules by which we chose the PAW files, r²SCAN's shifts differed on average from those of all-electron PySCF, whose whole core relaxes, by 0.15 eV for Al (6%; 6 molecules; 0.09 eV in the final-state part alone) and 0.09 eV for Cl (3%; 7 molecules; 0.03 eV in the final-state part alone). A line also depends on its structure: bonds 0.02 Å shorter moved one molecule's Hf 4f by 0.22 eV.", "second_code": "PySCF repeated the shifts on the same structures, also with a spherical hole that has no spin, but always in the line's own shell, and with the whole core relaxed. Its r²SCAN has all electrons, scalar relativity (X2C), and Dyall's triple-zeta basis, with its core functions on the hole's atom. That missed 84 of our check's measured shifts by 0.14 eV on average, or 7%, where VASP's r²SCAN missed them by 0.13.", "lines": [{"line": "Al 2p3/2", "atom": "Al1", "which_is": "Al bonded to 4 Cl", "atoms_like_it_with_itself": 2, "bond_lengths_ang": {"Cl": [2.07, 2.07, 2.26, 2.26]}, "binding_energy_eV": {"r²SCAN": 82.61, "HSE06": 82.58, "RPBE": 82.33, "PBEsol": 82.31}, "shifts": [{"from": "free AlCl3's Al bonded to 3 Cl", "eV": {"r²SCAN": -0.03, "HSE06": -0.06, "RPBE": -0.06, "PBEsol": -0.09}, "initial-state_part_in_r²SCAN_eV": 0.27, "final-state_part_in_r²SCAN_eV": -0.3}], "that_shift_in_PySCF": {"eV": {"r²SCAN": -0.07}}, "in_r²SCAN": {"bader_charge_without_and_with_the_hole_e": [2.38, 2.52]}}, {"line": "Cl 2p3/2", "atom": "Cl2", "which_is": "Cl bonded to Al", "atoms_like_it_with_itself": 4, "bond_lengths_ang": {"Al": [2.07]}, "binding_energy_eV": {"r²SCAN": 206.16, "HSE06": 206.15, "RPBE": 206.06, "PBEsol": 206.16}, "shifts": [{"from": "free HCl's Cl bonded to H", "eV": {"r²SCAN": -1.23, "HSE06": -1.24, "RPBE": -1.33, "PBEsol": -1.23}, "initial-state_part_in_r²SCAN_eV": -0.14, "final-state_part_in_r²SCAN_eV": -1.09}], "that_shift_in_PySCF": {"eV": {"r²SCAN": -1.2}}, "in_r²SCAN": {"bader_charge_without_and_with_the_hole_e": [-0.78, 0.05]}}, {"line": "Cl 2p3/2", "atom": "Cl3", "which_is": "Cl bonded to 2 Al", "atoms_like_it_with_itself": 2, "bond_lengths_ang": {"Al": [2.26, 2.26]}, "binding_energy_eV": {"r²SCAN": 207.52, "HSE06": 207.52, "RPBE": 207.35, "PBEsol": 207.45}, "shifts": [{"from": "free HCl's Cl bonded to H", "eV": {"r²SCAN": 0.13, "HSE06": 0.13, "RPBE": -0.04, "PBEsol": 0.06}, "initial-state_part_in_r²SCAN_eV": 1.46, "final-state_part_in_r²SCAN_eV": -1.33}], "that_shift_in_PySCF": {"eV": {"r²SCAN": 0.17}}, "in_r²SCAN": {"bader_charge_without_and_with_the_hole_e": [-0.81, -0.03]}}], "agreement_of_the_functionals": {"shifts_whose_sign_they_agree_on": 1, "shifts_whose_sign_they_disagree_on": 0, "other_shifts_within_0.1_eV_of_zero_in_one_or_more": 2, "their_mean_span": "0.11 eV, or 24% of the shifts' mean size"}, "structure": {"about": "In Å. The atoms with lines are numbered.", "atoms": ["Al1 0.00 0.00 0.00", "Cl2 -1.66 1.22 0.23", "Cl3 1.74 1.21 -0.80", "Al 2.78 0.92 1.19", "Cl 4.43 -0.30 0.96", "Cl 2.90 2.74 2.19", "Cl 1.03 -0.28 2.00", "Cl -0.12 -1.82 -0.99"]}, "run_times": ["a molecule's ground state and core hole in PySCF, in r²SCAN, 3 runs (8 atoms): 80 to 88 s each on 16 vCPUs (AMD EPYC, Intel Xeon)."]}